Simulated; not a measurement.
{"formula": "AuAlTe2", "space_group": "Ibam", "property": "lattice thermal conductivity", "of": {"temperature_K": 300}, "method": {"name": "the phonons' Boltzmann equation with three-phonon, four-phonon and isotope scattering, and wave-like tunnelling between branches, on forces from r²SCAN+rVV10", "program": "The DFT code, phono3py 4.13 and FourPhonon 1.3, with our own scripts for the force constants", "known_error": "In our tests near 300 K, some in PBEsol, crystals that were too anharmonic for this method or had imaginary modes came out at 0.3 to 4 times the measured value."}, "notes": ["The crystal is taken as perfectly ordered, and any mixing of its elements on one kind of site, as in a solid solution, would usually lower the conductivity, and greatly if their masses differ widely.", "Wavevectors q are in the reciprocal axes of the conventional cell.", "The values leave out spin–orbit coupling.", "The remaining notes are on the crystal's structure and ground state.", "Without spin–orbit coupling, a narrow gap in r²SCAN+rVV10 of a compound of Sb, Te, Hg or Tl can be too wide as well as too narrow."], "caution": "Some of these results are doubtful; see the notes after them.", "values": {"conductivity_W_per_m_K": null}, "structure": {"cell": {"a": 7.119, "b": 9.928, "c": 6.623}, "sites": [["Au", "4c", 0, 0, 0], ["Al", "4b", 0.5, 0, 0.25], ["Te", "8j", 0.2004, 0.3496, 0]], "relaxed_in": "r²SCAN+rVV10", "starting_structure": "a calculated one from the Open Quantum Materials Database"}, "ground_state": {"method": "r²SCAN+rVV10", "program": "dft", "energy_above_hull_meV_per_atom": 7, "magnetic_order": "none"}, "notes_on_the_results": {"notes": ["The conductivity isn't settled, since at 300 K the calculated widths of its phonons are on average 9.5% of their frequencies, and we trust this perturbation theory only up to 8%. Without four-phonon scattering, whose calculated rates are unsure once they are so high, the mean width would be 1.1%. The fitted force constants give no imaginary phonon.", "The solution itself came to 1.30 W/(m K), as a mean over directions. That and the figures below may be far off, and count as no values. In our tests, crystals that were too anharmonic mostly came out at 0.4 to 0.9 times their measured conductivities, but CuI at 4 times. The force constants were fitted to the forces in 140 randomly displaced supercells, with Born charges found by perturbation theory with r²SCAN.", "By direction, the solution came to 1.38 W/(m K) along a, 0.41 along b and 2.10 along c. Across weak bonds the value is the least sure: in three layered crystals, other random supercells moved it by 11 to 24%, and the ratio of the best direction to the worst by up to 37%.", "The heat capacity is 1.34 MJ/(m³ K). In displacements as large as classical thermal motion's, the cubic forces are 20% of the harmonic ones. The strongest bonds set that figure, which says little of a loosely held atom. Over all the modes, most of which carry little heat, the phonons' widths are on average 9.5% of their frequencies, and would be 1.1% without four-phonon scattering. Four-phonon collisions make 22% of the scattering of those that carry the heat.", "Half of the heat is carried by phonons below 46 cm⁻¹, and nine tenths below 293, in a spectrum that reaches 368 and whose widest gap runs from 187 to 250. Half is carried by free paths of over 9.0 nm, in modes that hold 3.4% of the heat capacity. Half is carried by phonons that are faster than 1.4 km/s, and half by those that live longer than 7.5 ps. These medians follow whichever modes still carry the heat, so more scattering can raise them. Those figures are of the mean over directions. In the worst one, half of the heat is carried by modes that hold 0.15% of the heat capacity, and the carriers' velocities have a median component that way of 1.0 km/s, and their lifetimes a median of 29 ps. In the best, those are 3.4%, 1.2 km/s and 5.9 ps.", "By frequency, in steps of 50 cm⁻¹ from zero, the shares of the heat are 52, 30, 5, 0, 0, 3 and 8%, with 1% above 350. By branch, counted from the lowest at each wavevector, the first 6 carry 27, 8, 5, 3, 4 and 2%, and the other 18 together 51%.", "These are the 8 modes with the largest shares of the heat on this mesh of 1,386 wavevectors, each with its number of equivalent wavevectors, its frequency, speed and lifetime, and their joint share: branch 1 at q = (1/9, 0, 0), ×2, 8 cm⁻¹, 1.6 km/s, 460 ps, 4.8%; branch 1 at q = (0, 0, 1/11), ×2, 7 cm⁻¹, 1.5 km/s, 470 ps, 3.8%; branch 1 at q = (1/9, 1/7, 1/11), ×8, 10 cm⁻¹, 1.5 km/s, 100 ps, 2.6%; branch 1 at q = (1/9, 1/7, 0), ×4, 8 cm⁻¹, 1.4 km/s, 170 ps, 2.1%; branch 2 at q = (1/9, 0, 1/11), ×4, 12 cm⁻¹, 1.7 km/s, 110 ps, 2.0%; branch 2 at q = (0, 0, 1/11), ×2, 7 cm⁻¹, 1.5 km/s, 220 ps, 1.8%; branch 3 at q = (1/9, 0, 0), ×2, 16 cm⁻¹, 3.0 km/s, 33 ps, 1.2%; branch 1 at q = (0, 1/7, 0), ×2, 7 cm⁻¹, 1.5 km/s, 140 ps, 1.1%. The modes nearest Γ also stand for the longer waves that the mesh misses, so their shares, and those of the lowest frequencies, depend on the mesh. The four-phonon rates are sampled at random, so the lifetime and share of a mode that is scattered mostly that way can be far off.", "It would be 88% higher without four-phonon scattering, 1% higher with one isotope of each element, and 1% higher by relaxation times. The rise without four-phonon scattering is more than those collisions' share suggests, partly since it rests on modes with little other scattering, which are sampled coarsely. Tunnelling between modes gives 5% of it, or 0.06 W/(m K), which is left out of the shares of the heat above. Our own correction for the longest sound waves, which phono3py's mesh samples poorly, gives 9% of the conductivity. In grains of 100 nm, whose walls scatter every phonon, it is 0.96 W/(m K), or 74% as much. That includes 0.06 W/(m K) of tunnelling, which was calculated again with the walls' scattering added to the modes' widths. Of the heat in those grains, tunnelling aside, half is carried below 64 cm⁻¹ and nine tenths below 312, and the lowest three branches carry 22%. With tunnelling, the conductivity within such a grain is 0.91 W/(m K) along a, 0.29 along b and 1.68 along c. Tunnelling isn't calculated again for the mean values without four-phonon scattering and with one isotope of each element, but is held at 0.06 W/(m K).", "By the fitted force constants, the lowest optical mode at Γ is 28 cm⁻¹, moving the atoms mostly along c, with 100% of its kinetic energy on Au; and the lowest mode of the waves that double the cell, at q = (1/2, 1/2, 0), is 21 cm⁻¹, moving the atoms mostly along c, with 95% of its kinetic energy on Au. Under 40 cm⁻¹ the fit can be off by tens of cm⁻¹, and can hide a weak instability. A mode can be low because its atoms are heavy, so these shares needn't show which atom is held most loosely.", "At 300 K its phonons are strongly damped. Heat then also shifts their frequencies, which is left out, and can change the value by a third or more.", "A separate calculation of its harmonic spectrum, by frozen waves, found no imaginary mode at its own wavevectors.", "The remaining notes are on the crystal's structure and ground state.", "Learned potentials relaxed some other structures of this formula and put them higher, and DFT didn't calculate them, so one may still be lower."]}, "run_times": {"this_property": ["Drawing of randomly displaced supercells: 1 s on 4 vCPUs (AMD EPYC).", "r²SCAN+rVV10 single point, 130 runs: from 7 s (24 atoms, 12 k-points) to 18 s (40 atoms, 12 k-points) on 16 vCPUs (AMD EPYC), summing to 26 min.", "r²SCAN+rVV10 single point, 14 runs (24 atoms, 9 k-points): 18 to 22 s each on 4 vCPUs (AMD EPYC), summing to 4.6 min.", "r²SCAN DFPT permittivity and Born charges with their ground state (8 atoms, 5×5×5 k-mesh, 7×7×7 k-mesh for the density and further k-points of its own for the field's response): 47 s on 16 vCPUs (AMD EPYC).", "phono3py and FourPhonon, phonon Boltzmann transport with three-phonon scattering and randomly sampled four-phonon processes, after a fit of force constants to given forces (8 atoms, 1,386 three-phonon q-points): 4.9 min on 16 vCPUs (AMD EPYC).", "Together these used 8.7 vCPU-hours."]}}